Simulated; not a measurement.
{"formula": "Al2MoO6", "space_group": "P4_2/mnm", "property": "point defect", "of": {"defect": "O vacancy", "site": ["O", "8j", 0.3019, 0.3019, 0.3338]}, "method": {"name": "HSE06 supercell at one k-point, with the atoms held where r²SCAN left them after a search in PBEsol, and corrected for its size", "program": "VASP 6.6.1, with our DFT code for the band gap and the permittivities, and pydefect 0.10.1 for the correction", "known_error": "Seven anion vacancies' levels were 0.5 eV from measured ones on average."}, "notes": ["The remaining notes are on the crystal's structure and ground state.", "The gap in r²SCAN is typically 20 to 30% too narrow, by our tests."], "caution": "Some of these results are doubtful; see the notes after them.", "values": {"host_band_gap_eV": 2.21, "stable_charges": null, "transition_levels": [{"charges": "+2/+1", "above_valence_band_eV": null, "below_conduction_band_eV": null}, {"charges": "+1/0", "above_valence_band_eV": null, "below_conduction_band_eV": null}]}, "structure": {"cell": {"a": 4.487, "c": 8.572}, "sites": [["Al", "4e", 0, 0, 0.336], ["Mo", "2a", 0, 0, 0], ["O", "4f", 0.305, 0.305, 0], ["O", "8j", 0.3019, 0.3019, 0.3338]], "relaxed_in": "r²SCAN", "starting_structure": "a calculated one from the Alexandria database"}, "ground_state": {"method": "r²SCAN", "program": "our DFT code", "energy_above_hull_meV_per_atom": 60, "magnetic_order": "none"}, "notes_on_the_results": {"notes": ["Charges from +2 to 0 were calculated, in a supercell of 90 atoms whose images lie 9.7 Å apart. There, at one mean-value k-point, away from Γ, VASP relaxed six defect structures with PBEsol, and then, with r²SCAN, the best at each charge that the defect held. A relaxation stops, often at its first step in the second functional, once it is predicted to gain under 4 meV more in the first or 8 meV in the second, and that gain is counted. One that runs out of steps may have up to 50 meV left. The size correction (after Kumagai and Oba) uses a static permittivity of 25. Of two sites it is on the one that is lowest at a charge of +2, by 0.11 eV in PBEsol. Its other charges were started only there, and on another site its levels may differ.", "VASP then ran HSE06 on two of the defect's structures and on the perfect cell, with the atoms held. Those are the states that were stable in r²SCAN or might become so, and the hybrid hasn't tested any other charge. The valence-band top is the perfect cell's highest level, moved by r²SCAN's step from its k-point to the true top, and the gap of 2.2 eV is HSE06's by our DFT code.", "As the Fermi level rises through the gap, the defect's charge seems to go from +2 to +1, then 0. (+2/+1) isn't settled: at a charge of +1, the study in r²SCAN, with self-interaction taken out, traps its electron, and the hybrid binds it less than that study does, and by under 0.6 eV if at all, on a structure from that study. (+1/0) isn't settled: at a charge of +1, the study in r²SCAN, with self-interaction taken out, traps its electron, and the hybrid binds it less than that study does, and by under 0.6 eV if at all, on a structure from that study. It isn't known whether the defect can turn negative.", "Counting from the valence-band top, the study from r²SCAN's energies, in the same gap, has (+2/+1) at 1.77 eV; (+1/0) not settled. That study's energy at a charge of +1 isn't plain r²SCAN's, whose self-interaction tends to spread a carrier. The trapped electron's energy is taken from its orbital, as calculated in the same structure without that carrier.", "At a charge of +2, its nearest Mo (at first 1.90 Å away) moves about 0.35 Å outwards, and its 2 nearest Al (at first 1.92 Å away) move about 0.25 Å outwards.", "With self-interaction taken out, the study in r²SCAN traps an electron 0.44 eV from the conduction-band bottom, at a charge of +1. Methods can differ by half an eV or more on such a carrier, even on one structure.", "These further numbers aren't settled. A state at a charge of +1 isn't counted, since a carrier is bound less than in r²SCAN with its self-interaction taken out. If it is counted, then by HSE06's own states, at +2 and +1, (+2/+1) lies 0.12 eV below the conduction-band bottom."]}, "run_times": {"this_property": ["Our DFT code, r²SCAN single point (18 atoms, 75 k-points): 9 s on 4 vCPUs (AMD EPYC).", "Our DFT code, HSE06 single point (18 atoms, 108 k-points): 31 s on 16 vCPUs (AMD EPYC).", "Our DFT code, r²SCAN single point with band energies (18 atoms, 128 k-points, bands at 4 k-points): 13 s on 4 vCPUs (Intel Xeon Platinum 8375C).", "Our DFT code, r²SCAN DFPT Γ-point phonons, permittivity and Born charges with their ground state (18 atoms, 128 k-points, further k-points of its own for the field's response): 5 s on one H100 GPU.", "pydefect, finite-size charge corrections, 10 runs: 2 to 6 s each on 4 vCPUs (AMD EPYC), summing to 25 s.", "Its runs, timed or not, include those on the perfect crystal, and the semilocal search for the defect's structures."]}}